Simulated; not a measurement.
{"formula": "Ba6NiAu3", "space_group": "P2_1/c", "property": "electric field gradients and quadrupole couplings", "method": {"name": "r²SCAN", "program": "our DFT code", "known_error": "These runs use's own PAW data, which differ from the ground state's."}, "notes": ["The gradients are for atoms at rest. Vzz is the tensor's principal value of largest size. A coupling is the size of eQVzz/h, for the isotope's tabulated quadrupole moment Q (Stone, IAEA, INDC(NDS)-0833, 2021). A site's number counts its element's sites in the structure's order.", "Spin–orbit coupling is left out, which can move the gradients at and beside Au. In our tests it moved some heavy elements' by next to nothing, and Bi's in Bi₂Se₃ by over half."], "caution": "Some of these results are doubtful; see the notes after them.", "structure": {"cell": {"a": 7.881, "b": 8.596, "c": 14.092, "beta": 123.58}, "sites": [["Ba", "4e", 0.0892, 0.051, 0.2423], ["Ba", "4e", 0.2465, 0.689, 0.0757], ["Ba", "4e", 0.3818, 0.1734, 0.0714], ["Ni", "2a", 0, 0, 0], ["Au", "2d", 0.5, 0, 0.5], ["Au", "4e", 0.3021, 0.1082, 0.7521]], "relaxed_in": "r²SCAN", "starting_structure": "a calculated one from the Alexandria database"}, "values": {"sites": {"Ba1": {"Vzz_1e21_V_per_m2": 4.22, "asymmetry": 0.26, "isotope": "137Ba", "quadrupole_coupling_size_MHz": 24.1, "highest_NQR_line_MHz": 12.2}, "Ba2": {"Vzz_1e21_V_per_m2": 4.26, "asymmetry": 0.96, "isotope": "137Ba", "quadrupole_coupling_size_MHz": 24.3, "highest_NQR_line_MHz": 13.9}, "Ba3": {"Vzz_1e21_V_per_m2": -4.32, "asymmetry": 0.76, "isotope": "137Ba", "quadrupole_coupling_size_MHz": 24.7, "highest_NQR_line_MHz": 13.5}, "Ni": {"Vzz_1e21_V_per_m2": 1.41, "asymmetry": 0.64, "isotope": "61Ni", "quadrupole_coupling_size_MHz": 5.54, "highest_NQR_line_MHz": 2.95}, "Au1": {"Vzz_1e21_V_per_m2": 8.3, "asymmetry": 0.25, "Vzz_axis": "towards a neighbouring Ba", "isotope": "197Au", "quadrupole_coupling_size_MHz": 110, "highest_NQR_line_MHz": 55.5}, "Au2": {"Vzz_1e21_V_per_m2": -9.93, "asymmetry": 0.74, "Vzz_axis": "at 85° to its shortest bond (to Ba)", "isotope": "197Au", "quadrupole_coupling_size_MHz": 131, "highest_NQR_line_MHz": 71.4}}}, "ground_state": {"method": "r²SCAN", "program": "our DFT code", "energy_above_hull_meV_per_atom": 59, "magnetic_order": "none"}, "notes_on_the_results": {"notes": ["By Löwdin's projections in our DFT code, Au1's d orbitals hold 9.70 electrons, and dxy + dx²−y² − (dxz + dyz)/2 − dz² is +0.01, with z along the axis of Vzz; Au2's d orbitals hold 9.73 electrons, and dxy + dx²−y² − (dxz + dyz)/2 − dz² is −0.01, with z along the axis of Vzz. These counts move charge from anions to cations, so they compare only between sites with like neighbours, and to about 0.03 electron. A positive imbalance makes Vzz more positive, but uneven p orbitals, which aren't counted, often outweigh it.", "The gradient at Au1 and Au2 is less sure than the known error says. Those of linear gold(I) were 11 to 38% too small, and those of square-planar gold(III) up to 1.9 mm/s off, most of all where the measured one is near zero.", "The gradient at Ni is less sure than the known error says. In our repeats of gradients over 0.3 × 10²¹ V/m² that passed our other checks, our DFT code's and VASP's sizes differed by over a quarter at 17 of 48 sites of Ni, against 4% of the sites of most other elements.", "At Ba1, Ba2, Ba3 and Ni, a coarser mesh of k-points may change the gradient by up to a quarter, or by 0.04 × 10²¹ V/m² where it is small.", "Where the asymmetry is near 1, Vzz's sign and axis say little."]}, "run_times": {"this_property": ["Our DFT code, r²SCAN single point with electric field gradients (20 atoms, 252 k-points): 2.2 min on 16 vCPUs (Intel Xeon).", "Our DFT code, r²SCAN single point with electric field gradients on a coarser k-mesh as a check (20 atoms, 120 k-points): 2.6 min on 4 vCPUs (Intel Xeon).", "Our DFT code, r²SCAN single point (20 atoms, 120 k-points): 91 s on 16 vCPUs (Intel Xeon).", "Together these used 70 vCPU-minutes."]}}